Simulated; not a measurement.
{"material": "amorphous SiO₂/largely crystalline HfO₂ with an oxide layer of 50% Lu and 50% V", "family": "dipole layers between amorphous silica and largely crystalline hafnia", "design": {"dopant": "V", "codopant": "Lu", "share": 50}, "added_cations_1e14_per_cm2": {"Lu": 3.63, "V": 3.63}, "method": "Learned potentials made this structure. NEP89 quenched the two films, and PET-MAD relaxed them, and then, with every mass set to 25 u, melted the middle of the stack at 5000 K, held it at 3200 K for 4.5 ps, cooled it to 1400 K in 9 ps and then to 100 K, and relaxed it. r²SCAN at 500 eV (PAW, Γ point, dipole correction) then relaxed it for up to 12 steps, towards 0.12 eV/Å. Atoms tagged 0 stayed where the potentials put them, and those tagged 2 moved as one body. The undoped stacks' and crystalline oxides' values were calculated beforehand in the DFT code, with the same PAW files. A threshold shift is the vacuum step of a blank, which is the same stack with a layer of HfO₂, less this stack's.", "check_against_measurements": "This method missed its check: for six elements, differences between mean shifts were 0.32 V off, where 0.25 was allowed and predicting no change gives 0.44. That supports a large change's direction, and not its size. The other quantities are unchecked. No measured shift was compared for Lu. No measured shift was compared for V.", "limits": "There is no silicon channel, gate metal or fixed charge, and the layer was put at the interface by hand. The potentials have no explicit long-range electrostatics. PET-MAD's energies favour large dipoles more than r²SCAN's do, so it probably exaggerates differences between layers. The slab's free faces can set its gap. The melt's height is fixed by an assumed volume for each oxide, which the added thickness mostly repeats.", "note": "This is one small glass. Its step scatters from glass to glass by 0.6 to 1.2 V, depending on the layer, so only the mean of many is a prediction. A state's shares are as the DFT code divides it among the atoms, and another division would give other shares.", "zero_of_the_shifts": "The blank only adds HfO₂ to HfO₂, which should shift nothing, yet its vacuum step lies 0.26 ± 0.05 V from that of the stack with no layer, for an unknown cause. So the zero of these shifts is unsure by about that much, and those from the blank were mostly more negative than the measured ones. This layer's mean shift is negative from the blank and positive from the stack with no layer, so the calculation doesn't show which way it moves a threshold.", "threshold_shift_of_all_cells_V": {"mean": -0.132, "standard_error": 0.076, "cells": 128, "mean_from_the_stack_with_no_layer": 0.132}, "r2SCAN": {"vacuum_step_hafnia_less_silica_eV": -1.841, "slab_gap_eV": 2.068, "highest_filled_state_shares": {"Si": 0.04, "O": 0.92, "Hf": 0.0, "Lu": 0.04, "V": 0.0}, "lowest_empty_state_shares": {"Si": 0.01, "O": 0.28, "Hf": 0.0, "Lu": 0.0, "V": 0.7}, "threshold_shift_V": 0.301, "largest_force_left_eV_per_angstrom": 0.056, "dopants": {"Lu": {"effective_coordination_number": 5.29, "oxygen_bond_angstrom": 2.188, "share_of_its_oxygens_on_Si": 0.32, "share_of_its_oxygens_on_Hf": 0.59}, "V": {"effective_coordination_number": 3.83, "oxygen_bond_angstrom": 1.704, "share_of_its_oxygens_on_Si": 0.13, "share_of_its_oxygens_on_Hf": 0.53}}, "Si_O_Si_bridges": 44, "oxygens_on_one_Si": 8, "O_O_bonds": 0}, "structure_from_the_learned_potentials": {"cell_angstrom": [10.5, 10.5, 30.0], "elements": "Si O Si O O O O Si Si Si O Si Si O O O O O Si O O O Si Si O O Si O O Si Si O Si O O O O O Si O O Si O O O O O Si Si O O O O Si Si O O O O O O Si Si O O O O Si O Si O O O Hf Hf O Hf Hf O Hf Hf O O O O O O O O O Hf Hf Hf O O O O O O O Hf Hf Hf Hf O O O O Hf O O O Hf O O Hf O O O O O Hf O O O O O Hf O O O O Hf O Hf Hf Hf Hf O O O O O Hf O Lu O O O O Lu Lu O O O O V O O Lu O V V O V O O O", "tags": "111110010000110110011101010101100001001110000101001011000001110010111011222111211211211111222111121211121212111112122212112122121112111112111221111111111111111111111111", "positions_angstrom": [[6.357, 6.904, 9.755], [0.783, 0.065, 12.206], [1.446, 4.294, 10.693], [3.745, 1.618, 12.669], [7.31, 0.448, 9.986], [4.228, 0.771, 6.121], [3.615, 0.023, 8.476], [0.164, 6.786, 10.259], [8.544, 1.323, 6.237], [1.654, 8.799, 6.741], [7.317, 7.693, 6.218], [6.32, 3.353, 6.273], [8.914, 8.193, 12.49], [7.12, 3.36, 10.317], [10.498, 6.438, 8.662], [6.731, 6.138, 11.079], [9.553, 7.634, 11.064], [3.289, 8.769, 6.572], [4.272, 9.977, 7.091], [6.583, 8.49, 9.978], [9.86, 1.927, 11.122], [8.063, 7.171, 13.327], [1.027, 1.058, 5.952], [5.827, 2.973, 9.359], [3.034, 5.487, 8.138], [4.938, 1.911, 10.213], [7.544, 6.204, 6.861], [1.634, 7.415, 10.725], [8.376, 9.32, 8.101], [5.006, 1.296, 11.758], [7.126, 3.278, 11.941], [3.107, 3.1, 7.247], [0.102, 6.146, 7.082], [7.594, 2.522, 5.688], [7.888, 10.376, 5.821], [8.634, 3.46, 12.64], [9.104, 5.886, 6.554], [1.35, 9.315, 8.283], [0.29, 0.653, 10.816], [9.87, 10.289, 9.843], [0.181, 5.281, 10.868], [2.081, 4.222, 7.782], [1.308, 1.248, 7.558], [0.946, 4.78, 6.775], [2.177, 1.953, 5.174], [1.168, 3.375, 12.027], [8.712, 1.345, 7.881], [6.777, 9.741, 10.958], [7.343, 9.203, 6.821], [6.665, 4.953, 6.28], [6.438, 1.875, 12.351], [1.139, 9.95, 5.694], [5.367, 10.19, 11.611], [3.899, 5.476, 9.498], [8.544, 0.18, 9.005], [5.803, 9.532, 7.213], [6.145, 2.661, 7.751], [0.892, 7.412, 6.433], [7.179, 6.339, 8.44], [6.442, 4.318, 12.994], [1.439, 3.665, 9.197], [10.121, 2.772, 12.488], [2.012, 0.276, 8.669], [4.918, 3.121, 5.436], [2.892, 5.087, 10.786], [10.025, 1.533, 5.592], [1.713, 0.899, 10.096], [0.98, 9.579, 13.443], [4.967, 4.318, 9.335], [3.613, 2.255, 5.947], [4.709, 6.85, 9.567], [7.948, 9.446, 12.05], [2.067, 9.581, 22.977], [9.073, 7.91, 24.107], [0.334, 5.473, 22.499], [9.736, 4.8, 14.613], [9.067, 2.589, 21.888], [1.978, 0.019, 16.677], [9.082, 4.484, 23.004], [2.15, 2.74, 18.068], [5.682, 7.638, 20.29], [7.323, 6.665, 24.235], [5.42, 1.515, 20.077], [7.435, 1.041, 21.709], [5.571, 1.518, 23.681], [7.089, 1.845, 18.003], [5.426, 0.285, 16.157], [3.894, 8.736, 20.612], [2.224, 6.952, 18.62], [3.357, 9.059, 16.727], [3.814, 0.182, 23.514], [7.315, 0.182, 23.526], [5.57, 7.918, 24.101], [6.785, 5.739, 15.211], [3.841, 3.525, 21.496], [0.119, 8.869, 20.57], [9.182, 1.853, 19.73], [3.825, 9.104, 24.817], [0.273, 1.02, 21.686], [9.073, 1.514, 23.697], [0.317, 0.334, 19.763], [0.482, 5.646, 18.378], [7.626, 4.053, 14.861], [3.834, 5.477, 22.497], [1.886, 4.148, 14.821], [2.072, 1.518, 23.679], [2.033, 1.815, 19.929], [2.062, 7.011, 22.3], [9.087, 2.399, 17.661], [3.631, 0.944, 21.712], [0.316, 3.581, 21.476], [4.023, 6.064, 20.526], [2.074, 2.606, 21.908], [5.584, 4.49, 22.994], [6.12, 2.902, 15.454], [0.312, 0.18, 23.524], [5.564, 7.01, 22.295], [3.823, 6.663, 24.238], [5.428, 9.578, 18.718], [0.319, 9.1, 24.826], [1.537, 10.466, 14.675], [3.822, 0.218, 19.816], [7.313, 9.103, 24.826], [4.171, 3.741, 17.764], [2.082, 4.488, 22.996], [0.324, 6.659, 24.244], [7.325, 3.559, 21.436], [7.338, 5.474, 22.497], [0.334, 6.255, 20.465], [9.145, 6.645, 18.463], [0.009, 2.111, 13.854], [5.572, 9.583, 22.965], [5.388, 2.15, 17.052], [7.352, 8.805, 20.36], [3.789, 5.572, 18.644], [8.981, 7.554, 20.296], [5.602, 2.568, 21.878], [2.069, 7.913, 24.106], [7.326, 6.262, 20.614], [8.261, 4.0, 16.795], [2.398, 1.955, 16.096], [9.076, 7.007, 22.299], [9.067, 9.577, 22.98], [1.966, 7.952, 20.364], [8.996, 0.827, 16.327], [7.251, 0.425, 19.666], [0.202, 3.698, 17.85], [3.591, 1.077, 17.976], [4.042, 6.823, 12.591], [0.847, 6.09, 16.424], [2.144, 2.116, 13.977], [7.311, 6.664, 17.011], [8.249, 8.551, 16.507], [10.128, 8.71, 13.506], [0.391, 9.201, 16.719], [0.645, 1.17, 17.871], [5.031, 9.342, 16.945], [2.298, 8.679, 13.087], [5.585, 6.619, 18.477], [6.181, 6.383, 13.054], [2.125, 4.504, 19.086], [9.304, 9.742, 16.956], [0.782, 5.367, 14.852], [5.77, 8.064, 16.222], [2.438, 7.141, 12.331], [1.377, 6.26, 13.343], [2.015, 9.763, 19.228], [9.132, 9.944, 18.711]]}, "structure_after_r2SCAN": {"cell_angstrom": [10.5, 10.5, 30.0], "elements": "Si O Si O O O O Si Si Si O Si Si O O O O O Si O O O Si Si O O Si O O Si Si O Si O O O O O Si O O Si O O O O O Si Si O O O O Si Si O O O O O O Si Si O O O O Si O Si O O O Hf Hf O Hf Hf O Hf Hf O O O O O O O O O Hf Hf Hf O O O O O O O Hf Hf Hf Hf O O O O Hf O O O Hf O O Hf O O O O O Hf O O O O O Hf O O O O Hf O Hf Hf Hf Hf O O O O O Hf O Lu O O O O Lu Lu O O O O V O O Lu O V V O V O O O", "tags": "111110010000110110011101010101100001001110000101001011000001110010111011222111211211211111222111121211121212111112122212112122121112111112111221111111111111111111111111", "positions_angstrom": [[6.387, 6.886, 9.772], [0.762, 0.192, 12.213], [1.5, 4.325, 10.694], [3.823, 1.606, 12.641], [7.332, 0.429, 10.006], [4.228, 0.771, 6.121], [3.615, 0.023, 8.476], [0.231, 6.805, 10.23], [8.544, 1.323, 6.237], [1.654, 8.799, 6.741], [7.317, 7.693, 6.218], [6.32, 3.353, 6.273], [9.009, 8.184, 12.444], [7.148, 3.367, 10.272], [10.498, 6.438, 8.662], [6.751, 6.106, 11.093], [9.627, 7.682, 11.0], [3.289, 8.769, 6.572], [4.272, 9.977, 7.091], [6.638, 8.464, 10.01], [9.898, 2.013, 11.07], [8.208, 7.117, 13.271], [1.027, 1.058, 5.952], [5.84, 2.97, 9.344], [3.034, 5.487, 8.138], [4.982, 1.889, 10.199], [7.544, 6.204, 6.861], [1.723, 7.414, 10.615], [8.376, 9.32, 8.101], [5.084, 1.276, 11.737], [7.153, 3.291, 11.891], [3.107, 3.1, 7.247], [0.102, 6.146, 7.082], [7.594, 2.522, 5.688], [7.888, 10.376, 5.821], [8.678, 3.503, 12.58], [9.104, 5.886, 6.554], [1.35, 9.315, 8.283], [0.298, 0.718, 10.782], [9.883, 10.326, 9.839], [0.249, 5.322, 10.9], [2.081, 4.222, 7.782], [1.308, 1.248, 7.558], [0.946, 4.78, 6.775], [2.177, 1.953, 5.174], [1.23, 3.381, 12.009], [8.712, 1.345, 7.881], [6.831, 9.713, 10.985], [7.343, 9.203, 6.821], [6.665, 4.953, 6.28], [6.526, 1.858, 12.302], [1.139, 9.95, 5.694], [5.426, 10.171, 11.638], [3.929, 5.484, 9.476], [8.544, 0.18, 9.005], [5.803, 9.532, 7.213], [6.145, 2.661, 7.751], [0.892, 7.412, 6.433], [7.179, 6.339, 8.44], [6.467, 4.264, 12.985], [1.459, 3.682, 9.209], [10.176, 2.823, 12.453], [2.012, 0.276, 8.669], [4.918, 3.121, 5.436], [2.947, 5.113, 10.792], [10.025, 1.533, 5.592], [1.736, 0.92, 10.091], [1.085, 9.577, 13.305], [4.971, 4.306, 9.33], [3.613, 2.255, 5.947], [4.745, 6.851, 9.545], [8.013, 9.433, 12.069], [2.442, 9.174, 22.849], [9.448, 7.503, 23.98], [0.709, 5.066, 22.371], [9.99, 4.863, 14.456], [9.439, 2.189, 21.753], [2.315, -0.183, 16.481], [9.458, 4.077, 22.877], [2.504, 2.453, 17.979], [6.053, 7.245, 20.191], [7.699, 6.258, 24.108], [5.778, 1.203, 19.909], [7.781, 0.64, 21.576], [5.946, 1.11, 23.554], [7.482, 1.551, 17.855], [5.784, 0.057, 15.942], [4.298, 8.375, 20.46], [2.601, 6.649, 18.539], [3.681, 8.84, 16.458], [4.189, -0.225, 23.387], [7.69, -0.226, 23.398], [5.946, 7.511, 23.973], [7.109, 5.517, 15.191], [4.212, 3.128, 21.391], [0.453, 8.516, 20.431], [9.548, 1.499, 19.63], [4.201, 8.697, 24.69], [0.661, 0.624, 21.564], [9.449, 1.107, 23.57], [0.669, -0.015, 19.633], [0.834, 5.338, 18.277], [7.934, 3.851, 14.734], [4.209, 5.069, 22.37], [2.107, 4.097, 14.663], [2.448, 1.111, 23.552], [2.428, 1.47, 19.814], [2.437, 6.604, 22.173], [9.471, 2.066, 17.498], [4.034, 0.542, 21.583], [0.692, 3.187, 21.356], [4.455, 5.644, 20.395], [2.45, 2.206, 21.793], [5.959, 4.083, 22.867], [6.444, 2.709, 15.383], [0.688, -0.227, 23.397], [5.939, 6.603, 22.167], [4.198, 6.256, 24.11], [5.769, 9.346, 18.489], [0.694, 8.693, 24.698], [1.658, 10.411, 14.562], [4.19, -0.115, 19.647], [7.688, 8.696, 24.698], [4.535, 3.428, 17.671], [2.458, 4.081, 22.868], [0.699, 6.252, 24.116], [7.699, 3.165, 21.313], [7.714, 5.067, 22.369], [0.685, 5.898, 20.348], [9.489, 6.327, 18.352], [-0.007, 2.196, 13.86], [5.948, 9.176, 22.838], [5.757, 1.864, 16.931], [7.7, 8.437, 20.17], [4.16, 5.258, 18.506], [9.337, 7.183, 20.188], [5.973, 2.166, 21.757], [2.445, 7.506, 23.978], [7.696, 5.875, 20.492], [8.723, 3.623, 16.561], [2.66, 1.814, 15.985], [9.452, 6.6, 22.172], [9.442, 9.17, 22.852], [2.332, 7.629, 20.262], [9.402, 0.51, 16.164], [7.613, 0.094, 19.499], [0.555, 3.397, 17.789], [3.908, 0.762, 17.794], [4.215, 6.907, 12.466], [1.149, 5.932, 16.369], [2.195, 2.061, 13.899], [7.654, 6.484, 16.92], [8.654, 8.267, 16.29], [10.264, 8.68, 13.417], [0.806, 8.913, 16.586], [1.013, 0.861, 17.767], [5.35, 9.126, 16.733], [2.429, 8.79, 12.821], [5.932, 6.346, 18.341], [6.31, 6.339, 13.114], [2.497, 4.217, 18.969], [9.708, 9.434, 16.795], [1.042, 5.353, 14.746], [6.115, 7.842, 16.044], [2.61, 7.194, 12.194], [1.631, 6.353, 13.309], [2.385, 9.434, 19.18], [9.491, 9.63, 18.543]]}, "run_times": ["melt and quench of 2 cells with the learned potential PET-MAD, 64 runs (168 atoms): 2,407 to 5,410 s each on 4 vCPUs (AMD EPYC, Intel Xeon).", "r²SCAN relaxation, 128 runs (168 atoms): 108 to 1,601 s each on 16 vCPUs (AMD EPYC, Intel Xeon).", "HSE06 single point, 4 runs (168 atoms): 664 to 1,218 s each on 16 vCPUs (AMD EPYC, Intel Xeon)."]}